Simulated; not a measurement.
{"formula": "Ga4SiO8", "space_group": "C2/m", "property": "point defect", "of": {"defect": "interstitial Ga"}, "method": {"name": "r²SCAN supercell at one k-point, searched from several starting structures in PBEsol, relaxed in VASP, given its energies by single points in our DFT code, corrected for its size, and set against HSE06's band edges", "program": "VASP 6.6.1 for the supercells' structures, with our DFT code for their energies, our DFT code for the band edges and the permittivity, and pydefect 0.10.1 for the correction", "known_error": "This sort of defect wasn't checked systematically, but donors' levels deeper than 0.1 eV were 0.4 eV from measured ones on average, and anion vacancies' 0.6 eV; formation energies were 0.5 eV off for Schottky and Frenkel pairs, nearly all in halides, and a like calculation of neutral oxygen vacancies was 0.8 eV off. All those tests but the oxygen vacancies' had VASP's energies for the supercells, and not our DFT code's. The cells weren't relaxed again in our DFT code, which would usually change the energies only slightly. A capture's relaxation and emission peak are more sensitive to that."}, "notes": ["The remaining notes are on the crystal's structure and ground state.", "The gap in r²SCAN is typically 20 to 30% too narrow, by our tests."], "caution": "Some of these results are doubtful; see the notes after them.", "structure": {"cell": {"a": 12.291, "b": 2.942, "c": 9.311, "beta": 126.2}, "sites": [["Ga", "4i", 0.2435, 0, 0.6434], ["Ga", "4i", 0.461, 0, 0.2774], ["Si", "2a", 0, 0, 0], ["O", "4i", 0.1156, 0, 0.7031], ["O", "4i", 0.1523, 0, 0.2066], ["O", "4i", 0.3544, 0, 0.5367], ["O", "4i", 0.4447, 0, 0.0681]], "relaxed_in": "r²SCAN", "starting_structure": "a calculated one from the Alexandria database"}, "values": {"host_band_gap_eV": 4.59, "stable_charges": [3, 1], "further_charges_may_be_stable": true, "transition_levels": [{"charges": "+3/+1", "above_valence_band_eV": 2.89, "below_conduction_band_eV": 1.71}], "formation_energy_with_fermi_level_at_valence_band_top_eV": {"+3": -6.35, "+2": -3.33, "+1": -0.58}, "formation_energy_with_fermi_level_in_mid_gap_eV": 0.54, "growth_for_these_energies": {"favours_the_defect": "most", "chemical_potentials_from_elements_at_0_K_eV": {"Ga": -0.18}, "in_equilibrium_with": ["the phases into which the crystal would decompose, in its place", "solid Ga₂O₃ from the Materials Project", "solid GaO from our own calculations"]}, "opposite_growth": {"chemical_potentials_from_elements_at_0_K_eV": {"Ga": -3.57}, "in_equilibrium_with": ["the phases into which the crystal would decompose, in its place", "O₂ gas at 1000 K and 1 bar", "solid Ga₂O₃ from the Materials Project"], "adds_to_formation_energy_eV": 3.39}, "capture_of_a_carrier": {"charge_before": 1, "captures": "hole", "zero_phonon_line_eV": 2.75, "relaxation_energy_eV": 1.53, "mean_phonon_energy_meV": 50, "huang_rhys_factor": 30.9, "classical_barrier_to_nonradiative_capture_eV": 0.24, "emission_peak_if_radiative_eV": 1.22, "emission_width_at_300_K_eV": 0.75}}, "ground_state": {"method": "r²SCAN", "program": "our DFT code", "energy_above_hull_meV_per_atom": 65, "magnetic_order": "none"}, "notes_on_the_results": {"notes": ["Charges from +3 to +1 were calculated, in a supercell of 78 atoms whose images lie 9.6 Å apart. There, at one mean-value k-point, away from Γ, VASP relaxed a range of defect structures with PBEsol, and then, with r²SCAN, the best at each charge that the defect held. A relaxation stops, often at its first step in the second functional, once it is predicted to gain under 4 meV more in the first or 8 meV in the second, and that gain is counted. One that runs out of steps may have up to 50 meV left. The size correction (after Kumagai and Oba) uses a static permittivity of 8.8 to 12.5 by axis.", "Aligned by the mean electrostatic potential, HSE06's valence-band top lies 0.88 eV below r²SCAN's, and its conduction-band bottom 0.33 eV above r²SCAN's, whose gap is 3.38 eV with the supercell's settings. Unless it is said below, a deep level stays put while those edges move, so its depth changes by that edge's shift.", "The formation energies and levels are from single points in our DFT code with r²SCAN, at the same k-point, on the structures that VASP relaxed: the perfect cell's and the defect's at charges of +3, +2 and +1. The elements' energies are our DFT code's too, as the chemical potentials are. The structures, the spins, the orbitals that decide which states count, the band masses and the relaxation that follows a capture are VASP's. So are r²SCAN's own gap and band edges above, and the energy by which the perfect crystal traps a carrier, which therefore compares only roughly with the energies here. The further structures were compared by VASP's energies too.", "The level (+3/+1) takes more than one electron at once (negative U), and there the charge +2 lies 0.14 eV higher.", "At a charge of +3, it has 7 O at 1.97 to 2.39 Å. At a charge of +1, it has 7 O at 2.33 to 2.65 Å and 2 Ga at 2.56 to 2.84 Å.", "These energies put the crystal 65 meV per atom above its competing phases of other formulas, so it is taken as level with them, which narrows the chemical potentials' range or fixes them. From its element at 0 K, whatever else that would form, it costs 0.18 eV less.", "At a charge of +1 the defect can capture a hole from the valence-band top, which frees 2.75 eV. The atoms then move, by 3.0 amu^½ Å in mass-weighted distance, and give 1.53 eV to phonons, so the emission peaks at 1.22 eV. Of that relaxation, 0.47 eV is the correction for the cell's size, mostly for the ions' polarisation beyond it. The motion and its forces are only those within the cell. By the forces that set off that motion, the phonons' mean energy is 50 meV, and so the Huang–Rhys factor is 31. That makes the band 0.65 eV wide at half its height in the cold, and 0.75 eV at 300 K. The two states' parabolas cross 0.24 eV up, which is the classical barrier to capture without light. Any error in HSE06's gap passes into these energies. This capture is at the level (+2/+1), 2.75 eV above the valence-band top and 1.84 eV below the conduction-band bottom. That isn't among the levels above, since the state at a charge of +2 misses being stable by 0.14 eV where it comes nearest. In that state, with one unpaired electron and 51% of the atoms' spin on one Ga, it has 4 O at 2.01 to 2.43 Å. Stiff modes rule the phonons' mean energy, so the Huang–Rhys factor is a lower bound. The hole is taken from its band's edge, though by this method it first traps itself in this crystal, by 0.70 eV, which would lower the zero-phonon line by as much. In our tests in GaN, this method's emission peaks were 0.15 to 0.9 eV too low.", "No run was made at a negative charge, since the search stops where PBEsol shows no level of the defect's own for more electrons, so such a state isn't ruled out. No search was made for a distortion that traps its electron on the host's atoms, and one so light is taken to stay free. Its structures include those of a second search, for the crystal's doping limits, which chooses its own starting structures and charges. That search found the best at a charge of +3. Each of those new best structures, as PBEsol had it, was also relaxed at the charges beside its own, which gave no clearly lower state in which the defect holds its charge. Such a structure was kept in place of the first search's only if r²SCAN put it over 0.05 eV lower, both with and without the size correction and the band edges' moves.", "No charge more negative than +1 was calculated. The defect may rearrange again to take more carriers, so which of those are stable isn't known.", "These numbers aren't settled, and are only for information. With the Fermi level at the valence-band top, the formation energy came out at 3.97 eV at a charge of 0. Counted from the valence-band top, the runs put the level (+1/0) at 4.55 eV.", "O₂ is taken as no richer than at 1000 K and 1 bar, and all else is at 0 K. With the Fermi level less than 2.12 eV above the valence-band top its energy is below zero, so it would form until it had pushed the Fermi level back. No growth is in equilibrium with so unstable a crystal. Its own atoms' chemical potentials are on average 0.07 eV higher than those that are used, and one element's may be many times that, which would shift the formation energies, but not the levels.", "The size correction reaches 2.1 eV, so the energy at a charge of +3 is less sure. Each charge's spin was chosen at a k-point that splits degenerate levels, and in PBEsol unless another came close there, so a higher one may be the true one. Only its likeliest places were calculated, so a lower one may have been missed. Only the nearest neighbours are listed, so longer bonds may be left out. HSE06 often makes so wide a gap too narrow, by a few tenths of an eV or, in the widest, by over 2 eV, so levels may lie further from one edge or both than is given, and one just inside the true gap may be missed. The edges' error also passes into the formation energies of charged states, and of those with a shallow or localised carrier."]}, "run_times": {"this_property": ["Our DFT code, r²SCAN single point (13 atoms, 81 k-points): 6 s on 4 vCPUs (AMD EPYC).", "Our DFT code, HSE06 single point with band energies (13 atoms, 48 k-points, bands at 1 k-point): 34 s on 16 vCPUs (AMD EPYC).", "Our DFT code, r²SCAN single point with band energies (13 atoms, 144 k-points, bands at 4 k-points): 9 s on 4 vCPUs (AMD EPYC).", "Our DFT code, r²SCAN DFPT Γ-point phonons, permittivity and Born charges with their ground state (13 atoms, 81 k-points, further k-points of its own for the field's response): 24 s on 16 vCPUs (AMD EPYC).", "pydefect, finite-size charge corrections, 14 runs: 2 to 3 s each on 4 vCPUs (AMD EPYC), summing to 35 s.", "Our DFT code, r²SCAN single point, 4 runs (1 k-point): from 22 s (78 atoms) to 45 s (79 atoms, charged cell) on 4 vCPUs (Intel Xeon), summing to 2.1 min.", "A calculation may also rest on runs that weren't added for it.", "Its runs, timed or not, include those on the perfect crystal, and any on an element, but not those behind its hull of competing phases."]}}